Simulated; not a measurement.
{"formula": "C9H17NO3", "space_group": "P2_1", "property": "effective masses", "method": {"name": "r²SCAN+rVV10 without spin–orbit coupling or phonons, as the bare bands' conductivity masses, averaged over each edge's carriers at 300 K", "program": "The DFT code and BoltzTraP2 26.3.1"}, "notes": ["A carrier's mass is the harmonic mean over directions.", "The distance to the next band is the least at one k-point, among the states within 0.1 eV of the edge.", "A density-of-states mass gives the effective density of states at 300 K, and can lie under the conductivity mass where a band isn't parabolic.", "Values are capped at 50 mₑ. A heavier mass is only rough, and the interpolation's noise can make it far too light.", "Coordinates of k are in the reciprocal axes of the conventional cell.", "The remaining notes are on the crystal's structure and ground state.", "In a crystal of molecules, the gap in r²SCAN+rVV10 was typically 35 to 45% narrower than by G₀W₀ in our tests."], "values": {"electron_mass_mₑ": 12, "electron_masses_by_direction_mₑ": {"at 6° from [101]": 9.1, "along b": 9.2, "at 21° from [10−1]": 33}, "electron_density_of_states_mass_mₑ": 11, "effective_density_of_conduction_states_at_300_K_per_cm3": 9.4e+20, "conduction_bottom_at": "near k = (0.26, 0.02, 0.15)", "distance_to_the_next_conduction_band_eV": 0.0, "hole_mass_mₑ": 18, "hole_masses_by_direction_mₑ": {"along b": 10, "at 14° from a": 20, "at 14° from the normal to the ab plane": "over 50"}, "hole_density_of_states_mass_mₑ": 11, "effective_density_of_valence_states_at_300_K_per_cm3": 9.6e+20, "valence_top_at": "zone-boundary point k = (0.5, 0, 0)", "distance_to_the_next_valence_band_eV": 0.0}, "structure": {"cell": {"a": 5.818, "b": 10.959, "c": 7.608, "beta": 85.69}, "sites": [["C", "2a", -0.0176, 0, 0.1345], ["C", "2a", 0.1501, 0.0152, 0.651], ["C", "2a", 0.2125, 0.7019, 0.9132], ["C", "2a", 0.231, 0.5632, 0.9188], ["C", "2a", 0.3086, 0.1945, 0.479], ["C", "2a", 0.3598, 0.0974, 0.6145], ["C", "2a", 0.4189, 0.7652, 0.9888], ["C", "2a", 0.4323, 0.7313, 0.1803], ["C", "2a", 0.4323, 0.5212, 0.4526], ["H", "2a", -0.0014, 0.5694, 0.3], ["H", "2a", 0.1084, 0.9695, 0.5301], ["H", "2a", 0.0528, 0.7309, 0.9861], ["H", "2a", 0.0917, 0.8521, 0.2431], ["H", "2a", 0.1576, 0.2483, 0.5239], ["H", "2a", 0.1833, 0.9454, 0.7486], ["H", "2a", 0.2017, 0.7313, 0.7765], ["H", "2a", 0.2754, 0.1495, 0.3554], ["H", "2a", 0.2529, 0.5327, 0.054], ["H", "2a", 0.2996, 0.124, 0.8923], ["H", "2a", 0.382, 0.5302, 0.8392], ["H", "2a", 0.2854, 0.5792, 0.4923], ["H", "2a", 0.4553, 0.2557, 0.4558], ["H", "2a", 0.397, 0.8642, 0.9828], ["H", "2a", 0.4217, 0.2403, 0.0877], ["H", "2a", 0.382, 0.4582, 0.3508], ["H", "2a", 0.5237, -0.0333, 0.4346], ["O", "2a", 0.0588, 0.3965, 0.7822], ["O", "2a", 0.1774, 0.0401, 0.0991], ["O", "2a", 0.287, 0.7707, 0.2963], ["N", "2a", 0.4009, 0.1538, 0.7858]], "relaxed_in": "r²SCAN+rVV10", "starting_structure": "a measured one from the Crystallography Open Database"}, "ground_state": {"method": "r²SCAN+rVV10", "program": "dft", "energy_above_hull_meV_per_atom": 79, "magnetic_order": "none"}, "notes_on_the_results": {"notes": ["Holes, whose edge lies at the zone-boundary point k = (0.5, 0, 0): 10.3 mₑ along b, 20.2 at 14° from a and 52 at 14° from the normal to the ab plane, with a harmonic mean of 18.1. Their density-of-states mass, with all bands and valleys, is 11.4 mₑ. At the edge's own wavevector, the next band lies 0.12 eV lower. Among the states within 0.1 eV of the edge, that vertical distance falls to zero.", "The remaining notes are on the crystal's structure and ground state.", "Its volume ends 8% smaller than in the measured structure from which it began. The calculation leaves out thermal and zero-point expansion."], "on_the_method": {"known_error": "We have no test on crystals of molecules or on bands as narrow as its electrons' and holes', whose masses depend strongly on the functional, and whose real carriers often hop as small polarons."}}, "run_times": {"this_property": ["r²SCAN+rVV10 single point with band energies, 6 runs (60 atoms, 24 k-points): from 10 s (bands at 1 k-point) to 87 s (bands at 320 k-points) on 16 vCPUs, summing to 4.5 min.", "BoltzTraP2, band interpolation and Boltzmann transport (60 atoms, 10 bands, 349 irreducible k-points): 4 s on 4 vCPUs (AMD EPYC).", "Together these used 71 vCPU-minutes."]}}